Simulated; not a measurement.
{"material": "amorphous SiO₂/largely crystalline HfO₂ with an oxide layer of 50% Al and 50% Tm", "family": "dipole layers between amorphous silica and largely crystalline hafnia", "design": {"dopant": "Tm", "codopant": "Al", "share": 50}, "added_cations_1e14_per_cm2": {"Al": 3.63, "Tm": 3.63}, "method": "Learned potentials made this structure. NEP89 quenched the two films, and PET-MAD relaxed them, and then, with every mass set to 25 u, melted the middle of the stack at 5000 K, held it at 3200 K for 4.5 ps, cooled it to 1400 K in 9 ps and then to 100 K, and relaxed it. r²SCAN in our DFT code at 500 eV (PAW, Γ point, dipole correction) then relaxed it for up to 12 steps, towards 0.12 eV/Å. Atoms tagged 0 stayed where the potentials put them, and those tagged 2 moved as one body. The undoped stacks' and crystalline oxides' values were calculated beforehand in our DFT code, with the same PAW files. A threshold shift is the vacuum step of a blank, which is the same stack with a layer of HfO₂, less this stack's. The learned potential is poor for open 4f shells, so it melted Lu in place of Tm, and only the DFT relaxation tells the two apart. There Tm is trivalent, with its 4f electrons held in the core, so their levels are left out of the gap.", "check_against_measurements": "This method missed its check: for six elements, differences between mean shifts were 0.32 V off, where 0.25 was allowed and predicting no change gives 0.44. That supports a large change's direction, and not its size. The other quantities are unchecked. Measured with Al alone, in other stacks: +40 mV for each 10¹⁴/cm² (Suarez-Segovia et al., IEEE Electron Device Letters), and +0.12 V for 0.56 nm of its oxide (Zheng et al., IEEE Transactions on Electron Devices, 2022). No measured shift was compared for Tm.", "limits": "There is no silicon channel, gate metal or fixed charge, and the layer was put at the interface by hand. The potentials have no explicit long-range electrostatics. PET-MAD's energies favour large dipoles more than r²SCAN's do, so it probably exaggerates differences between layers. The slab's free faces can set its gap. The melt's height is fixed by an assumed volume for each oxide, which the added thickness mostly repeats.", "note": "This is one small glass. Its step scatters from glass to glass by 0.6 to 1.2 V, depending on the layer, so only the mean of many is a prediction. A state's shares are as our DFT code divides it among the atoms, and another division would give other shares.", "caution": "Some of these results are doubtful; see the notes after them.", "zero_of_the_shifts": "The blank only adds HfO₂ to HfO₂, which should shift nothing, yet its vacuum step lies 0.26 ± 0.05 V from that of the stack with no layer, for an unknown cause. So the zero of these shifts is unsure by about that much, and those from the blank were mostly more negative than the measured ones. This layer's mean shift is negative from the blank and positive from the stack with no layer, so the calculation doesn't show which way it moves a threshold.", "threshold_shift_of_all_cells_V": {"mean": -0.088, "standard_error": 0.086, "cells": 127, "mean_from_the_stack_with_no_layer": 0.173}, "r2SCAN": {"vacuum_step_hafnia_less_silica_eV": -1.641, "slab_gap_eV": 4.057, "highest_filled_state_shares": {"O": 0.94, "Si": 0.0, "Hf": 0.02, "Tm": 0.02, "Al": 0.0}, "lowest_empty_state_shares": {"O": 0.4, "Si": 0.0, "Hf": 0.6, "Tm": 0.0, "Al": 0.0}, "threshold_shift_V": 0.071, "largest_force_left_eV_per_angstrom": 0.074, "dopants": {"Al": {"effective_coordination_number": 3.96, "oxygen_bond_angstrom": 1.772, "share_of_its_oxygens_on_Si": 0.31, "share_of_its_oxygens_on_Hf": 0.69}, "Tm": {"effective_coordination_number": 5.36, "oxygen_bond_angstrom": 2.235, "share_of_its_oxygens_on_Si": 0.5, "share_of_its_oxygens_on_Hf": 0.5}}, "Si_O_Si_bridges": 43, "oxygens_on_one_Si": 10, "O_O_bonds": 0}, "structure_from_the_learned_potentials": {"cell_angstrom": [10.5, 10.5, 29.0], "elements": "O Si Si O O Si Si O O Si O O O O O O Si Si O O O O O Si O O O O O Si O O Si Si Si O O O O O Si O Si O O Si O Si O O O O O O Si Si Si O Si O Si O O O O O Si Si Si O O O O O O O Hf O O Hf Hf O Hf O Hf O O Hf O O O Hf O O Hf O Hf O O Hf O O O O Hf O O O Hf Hf O O O Hf O Hf O Hf O O O Hf O Hf O Hf O O O Hf O O Hf O O Hf O Hf O O O Hf O O Tm O O O O Al O Al O Al O O O Tm Tm Al O O O Tm", "tags": "01110110100100100000110011110000010110001101001101000110001101001101100012212112121121211212222111121122221221122221211121122112121112212211212211111111111111111111", "positions_angstrom": [[3.617, 1.126, 7.631], [0.278, 2.5, 13.395], [8.387, 1.257, 12.086], [8.087, 1.245, 10.482], [2.63, 7.328, 5.804], [6.376, 6.446, 12.765], [3.007, 1.849, 11.848], [6.095, 4.151, 6.041], [5.125, 0.784, 14.92], [1.507, 3.139, 6.427], [9.418, 0.23, 6.258], [1.386, 7.779, 10.024], [2.141, 4.634, 6.188], [0.182, 6.115, 6.25], [5.821, 3.375, 10.539], [10.441, 2.784, 6.095], [6.279, 2.517, 6.231], [1.749, 6.162, 6.58], [7.219, 9.412, 7.11], [8.988, 1.961, 8.181], [3.352, 0.327, 12.385], [9.405, 2.47, 12.477], [2.459, 2.173, 5.53], [8.832, 9.543, 7.211], [5.417, 6.755, 14.036], [3.75, 8.857, 10.661], [7.857, 6.952, 13.078], [2.988, 6.102, 14.928], [9.32, 8.074, 6.814], [2.61, 7.685, 8.9], [4.846, 8.746, 6.571], [6.202, 2.205, 7.83], [6.778, 5.261, 7.032], [6.468, 0.474, 14.134], [9.443, 6.507, 7.186], [0.025, 0.588, 10.407], [6.396, 4.798, 12.548], [1.699, 2.822, 8.022], [9.465, 6.393, 8.818], [7.808, 2.2, 5.78], [10.334, 9.739, 11.354], [5.768, 7.18, 11.412], [3.26, 8.761, 6.347], [9.634, 8.398, 10.789], [5.09, 1.649, 5.515], [9.194, 1.832, 6.556], [2.89, 1.757, 10.207], [2.881, 9.311, 12.005], [9.324, 9.931, 8.709], [10.321, 5.94, 11.337], [3.969, 6.852, 9.213], [2.619, 8.9, 7.825], [6.53, 4.688, 8.531], [1.267, 9.454, 12.028], [5.065, 4.074, 11.848], [3.077, 2.262, 8.658], [6.088, 8.315, 7.477], [6.265, 6.781, 6.987], [10.361, 7.031, 10.166], [1.612, 2.443, 12.464], [3.602, 1.123, 6.0], [4.226, 2.77, 12.378], [8.343, 5.433, 6.687], [1.749, 6.509, 8.188], [6.962, 1.346, 12.828], [9.168, 10.293, 12.45], [5.746, 3.326, 8.908], [9.249, 0.895, 9.396], [4.935, 7.767, 10.188], [5.972, 8.356, 9.11], [3.092, 10.142, 5.497], [4.138, 3.494, 8.758], [10.051, 9.262, 16.049], [0.38, 7.803, 21.479], [0.429, 9.554, 23.434], [9.702, 2.661, 19.748], [1.795, 9.552, 21.959], [6.877, 0.144, 17.687], [3.965, 5.288, 12.102], [7.043, 2.545, 21.978], [0.377, 7.918, 19.39], [5.632, 0.8, 21.489], [8.138, 3.362, 18.573], [1.712, 2.432, 19.746], [9.635, 4.296, 23.07], [1.435, 2.688, 16.478], [8.487, 9.55, 23.499], [0.631, 0.418, 16.067], [1.565, 7.828, 17.72], [8.155, 4.295, 21.691], [6.48, 7.491, 18.525], [7.043, 6.046, 21.977], [3.23, 9.55, 23.494], [8.489, 6.05, 23.499], [1.794, 2.551, 21.957], [6.802, 9.578, 19.934], [7.864, 8.895, 18.245], [9.966, 4.155, 17.768], [2.612, 4.419, 18.264], [7.047, 9.547, 21.973], [1.603, 9.512, 19.825], [3.333, 8.245, 13.157], [5.673, 2.546, 23.45], [5.628, 4.295, 21.491], [1.793, 6.052, 21.959], [2.909, 7.803, 21.675], [4.336, 9.393, 19.4], [8.158, 7.797, 21.686], [9.633, 7.798, 23.069], [4.885, 4.682, 19.068], [6.918, 4.93, 18.774], [5.629, 7.791, 21.491], [8.488, 2.545, 23.503], [9.636, 0.799, 23.068], [5.674, 6.044, 23.45], [10.058, 7.123, 16.263], [0.378, 4.301, 21.478], [2.806, 2.295, 17.984], [9.501, 9.579, 19.389], [4.48, 2.689, 19.161], [0.431, 2.552, 23.435], [2.91, 9.477, 17.942], [6.986, 2.23, 19.792], [4.376, 4.3, 23.072], [5.673, 9.548, 23.44], [0.731, 4.211, 19.321], [1.155, 6.082, 19.875], [2.912, 0.8, 21.673], [1.489, 0.606, 17.987], [4.377, 7.799, 23.072], [4.013, 8.112, 16.79], [4.245, 6.42, 19.669], [10.496, 0.834, 19.376], [2.908, 4.304, 21.675], [0.429, 6.05, 23.436], [5.587, 0.732, 19.243], [0.383, 0.805, 21.477], [4.378, 0.798, 23.07], [9.33, 7.296, 18.248], [7.73, 8.103, 16.265], [8.16, 0.798, 21.683], [2.986, 6.265, 16.831], [3.231, 2.551, 23.486], [3.231, 6.053, 23.491], [8.435, 8.834, 14.305], [0.989, 5.686, 16.4], [6.345, 9.383, 13.788], [9.511, 1.101, 17.435], [0.253, 1.21, 14.331], [5.215, 7.907, 19.707], [8.759, 5.642, 15.806], [0.334, 4.07, 16.132], [4.075, 0.724, 17.752], [3.76, 6.444, 13.442], [0.084, 3.873, 14.306], [2.43, 10.032, 15.874], [7.863, 0.497, 15.047], [6.845, 6.167, 16.778], [9.576, 5.702, 13.272], [7.896, 1.15, 16.656], [10.156, 7.406, 14.26], [4.821, 5.308, 17.134], [7.428, 2.794, 16.878], [4.287, 9.305, 14.941]]}, "structure_after_r2SCAN": {"cell_angstrom": [10.5, 10.5, 29.0], "elements": "O Si Si O O Si Si O O Si O O O O O O Si Si O O O O O Si O O O O O Si O O Si Si Si O O O O O Si O Si O O Si O Si O O O O O O Si Si Si O Si O Si O O O O O Si Si Si O O O O O O O Hf O O Hf Hf O Hf O Hf O O Hf O O O Hf O O Hf O Hf O O Hf O O O O Hf O O O Hf Hf O O O Hf O Hf O Hf O O O Hf O Hf O Hf O O O Hf O O Hf O O Hf O Hf O O O Hf O O Tm O O O O Al O Al O Al O O O Tm Tm Al O O O Tm", "tags": "01110110100100100000110011110000010110001101001101000110001101001101100012212112121121211212222111121122221221122221211121122112121112212211212211111111111111111111", "positions_angstrom": [[3.617, 1.126, 7.631], [0.42, 2.314, 13.307], [8.462, 1.208, 12.053], [8.142, 1.249, 10.464], [2.63, 7.328, 5.804], [6.44, 6.381, 12.681], [3.124, 1.742, 11.807], [6.095, 4.151, 6.041], [5.319, 0.495, 14.854], [1.507, 3.139, 6.427], [9.418, 0.23, 6.258], [1.404, 7.769, 10.03], [2.141, 4.634, 6.188], [0.182, 6.115, 6.25], [5.877, 3.299, 10.521], [10.441, 2.784, 6.095], [6.279, 2.517, 6.231], [1.749, 6.162, 6.58], [7.219, 9.412, 7.11], [8.988, 1.961, 8.181], [3.442, 0.23, 12.37], [9.506, 2.399, 12.454], [2.459, 2.173, 5.53], [8.832, 9.543, 7.211], [5.431, 6.779, 13.886], [3.787, 8.834, 10.637], [7.946, 6.779, 13.012], [3.19, 5.804, 14.784], [9.32, 8.074, 6.814], [2.61, 7.685, 8.9], [4.846, 8.746, 6.571], [6.202, 2.205, 7.83], [6.778, 5.261, 7.032], [6.648, 0.286, 14.029], [9.443, 6.507, 7.186], [0.094, 0.561, 10.341], [6.417, 4.721, 12.552], [1.699, 2.822, 8.022], [9.465, 6.393, 8.818], [7.808, 2.2, 5.78], [10.395, 9.703, 11.274], [5.838, 7.086, 11.324], [3.26, 8.761, 6.347], [9.667, 8.345, 10.78], [5.09, 1.649, 5.515], [9.194, 1.832, 6.556], [2.985, 1.675, 10.176], [2.908, 9.242, 11.978], [9.324, 9.931, 8.709], [10.375, 5.831, 11.254], [3.969, 6.852, 9.213], [2.619, 8.9, 7.825], [6.53, 4.688, 8.531], [1.304, 9.44, 12.0], [5.119, 3.978, 11.82], [3.077, 2.262, 8.658], [6.088, 8.315, 7.477], [6.265, 6.781, 6.987], [10.388, 6.98, 10.148], [1.712, 2.33, 12.349], [3.602, 1.123, 6.0], [4.32, 2.669, 12.379], [8.343, 5.433, 6.687], [1.749, 6.509, 8.188], [7.05, 1.304, 12.809], [9.236, 10.248, 12.365], [5.746, 3.326, 8.908], [9.286, 0.896, 9.376], [4.955, 7.738, 10.168], [5.972, 8.356, 9.11], [3.092, 10.142, 5.497], [4.138, 3.494, 8.758], [10.308, 8.99, 15.858], [0.736, 7.436, 21.227], [0.785, 9.187, 23.181], [10.039, 2.331, 19.548], [2.151, 9.185, 21.706], [7.196, -0.146, 17.474], [4.007, 5.183, 11.952], [7.4, 2.178, 21.725], [0.68, 7.571, 19.144], [5.988, 0.433, 21.236], [8.45, 3.059, 18.409], [2.052, 2.08, 19.505], [9.992, 3.93, 22.817], [1.702, 2.404, 16.326], [8.844, 9.183, 23.247], [0.932, 0.115, 15.864], [1.843, 7.523, 17.478], [8.511, 3.928, 21.438], [6.82, 7.179, 18.3], [7.4, 5.68, 21.725], [3.586, 9.183, 23.241], [8.846, 5.683, 23.247], [2.151, 2.184, 21.704], [7.145, 9.23, 19.692], [8.192, 8.597, 17.999], [10.236, 3.866, 17.597], [2.979, 4.08, 18.064], [7.403, 9.18, 21.72], [1.944, 9.136, 19.586], [3.326, 8.095, 13.056], [6.03, 2.179, 23.197], [5.984, 3.928, 21.238], [2.15, 5.685, 21.706], [3.266, 7.436, 21.422], [4.669, 9.058, 19.204], [8.514, 7.43, 21.433], [9.99, 7.432, 22.816], [5.186, 4.344, 18.842], [7.227, 4.622, 18.625], [5.986, 7.424, 21.238], [8.844, 2.178, 23.25], [9.992, 0.432, 22.816], [6.03, 5.677, 23.197], [10.372, 6.85, 16.031], [0.734, 3.934, 21.225], [3.147, 1.954, 17.74], [9.843, 9.249, 19.139], [4.821, 2.338, 18.92], [0.787, 2.185, 23.182], [3.215, 9.146, 17.76], [7.326, 1.87, 19.575], [4.733, 3.933, 22.819], [6.029, 9.181, 23.188], [1.075, 3.866, 19.085], [1.489, 5.735, 19.617], [3.268, 0.433, 21.42], [1.803, 0.278, 17.77], [4.733, 7.432, 22.819], [4.309, 7.772, 16.638], [4.548, 6.102, 19.4], [10.815, 0.517, 19.148], [3.264, 3.937, 21.423], [0.786, 5.683, 23.183], [5.904, 0.387, 19.014], [0.739, 0.438, 21.225], [4.734, 0.432, 22.817], [9.614, 6.968, 18.005], [7.991, 7.81, 16.036], [8.517, 0.431, 21.43], [3.282, 5.939, 16.679], [3.587, 2.184, 23.233], [3.587, 5.686, 23.238], [8.662, 8.634, 14.124], [1.268, 5.386, 16.298], [6.577, 9.227, 13.562], [9.814, 0.813, 17.234], [0.431, 0.99, 14.188], [5.549, 7.568, 19.464], [9.07, 5.351, 15.568], [0.603, 3.793, 15.989], [4.382, 0.361, 17.546], [3.79, 6.32, 13.28], [0.304, 3.665, 14.222], [2.704, 9.703, 15.673], [8.084, 0.259, 14.876], [7.184, 5.84, 16.615], [9.616, 5.415, 13.178], [8.202, 0.897, 16.472], [10.352, 7.136, 14.045], [5.155, 4.984, 16.912], [7.726, 2.536, 16.709], [4.589, 8.95, 14.776]]}, "notes_on_the_results": {"known_limit": "Where our DFT code holds a lanthanide's 4f shell in the core, it uses pslibrary's PAW files with an added f projector. That projector was set by agreement with VASP, so a repeat in VASP isn't wholly independent. "}, "run_times": ["melt and quench of 2 cells with the learned potential PET-MAD, 64 runs (164 atoms): 3,037 to 5,929 s each on 4 vCPUs (AMD EPYC, Intel Xeon).", "r²SCAN relaxation in our DFT code, 127 runs (164 atoms): 94 to 840 s each on 16 vCPUs (AMD EPYC, Intel Xeon).", "HSE06 single point in our DFT code, 4 runs (164 atoms): 530 to 1,198 s each on 16 vCPUs (AMD EPYC, Intel Xeon)."]}